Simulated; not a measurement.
{"formula": "SmMnO3", "space_group": "Pnma", "property": "refractive index and optical absorption", "method": {"name": "r²SCAN+U by independent particles, moved to HSE06's gap, without excitons, local fields, phonons or spin–orbit coupling", "program": "our DFT code", "known_error": "We have no test on magnets or with 4f electrons held in the core, and in our tests on 54 other crystals with direct gaps over 1.2 eV, it missed the refractive index measured below the gap by 3% on average."}, "notes": ["HSE06 can hold up moments and open a false gap in a compound that is really a metal, as many with one d electron or a mixed valence are.", "The onsets share the error of HSE06's gap. In our tests on 44 magnetic insulators of 3d metals, HSE06 missed the measured gap, mostly an edge of absorption, by 0.7 eV on average, and was usually too wide.", "Coordinates of k are in the reciprocal axes of the conventional cell.", "The remaining notes are on the crystal's structure and ground state.", "Sm is calculated as trivalent, with its 4f electrons held in the core, so their moment and levels are left out. Its PAW file is pslibrary's, regenerated with an added f projector that was set by agreement with VASP.", "Sm's empty 4f level may really lie below the conduction band, and narrow the gap.", "In our tests on oxides, the gap in r²SCAN with a U missed measured ones by 0.5 eV on average, and was about as often too wide as too narrow.", "r²SCAN+U can choose the wrong magnetic order, or give one to a crystal that really has none."], "caution": "Some of these results are doubtful; see the notes after them.", "structure": {"cell": {"a": 5.867, "b": 7.503, "c": 5.365}, "sites": [["Sm", "4c", 0.0781, 0.25, 0.4833], ["Mn", "4a", 0, 0, 0], ["O", "4c", 0.4709, 0.25, 0.6004], ["O", "8d", 0.1785, 0.5492, 0.7087]], "relaxed_in": "r²SCAN+U (U = 1.7 eV on Mn)", "starting_structure": "a measured one from the Crystallography Open Database"}, "values": {"refractive_index_at_long_wavelengths": 2.27, "electronic_permittivity": 5.16, "refractive_index_at_589_nm": 2.45, "refractive_index_at_589_nm_by_polarisation": {"along a": 2.45, "along b": 2.34, "along c": 2.55}, "birefringence_at_long_wavelengths": 0.12, "birefringence_at_589_nm": 0.213, "abbe_number": null, "onset_of_direct_absorption_at_1_per_μm_eV": 2.59, "onset_above_band_gap_eV": 0.86, "onset_of_direct_absorption_at_10_per_μm_eV": 2.87, "direct_absorption_at_589_nm_per_μm": 0.028, "efficiency_of_an_ideal_solar_cell_0.5_μm_thick_by_direct_absorption_percent": 7.2}, "ground_state": {"method": "r²SCAN+U", "program": "our DFT code", "energy_above_hull_meV_per_atom": 0, "magnetic_order_without_4f_moments": "ferromagnetic"}, "notes_on_the_results": {"notes": ["Every transition is moved up by 1.35 eV, which makes the least direct gap 1.74 eV, as in HSE06. That is also its band gap, to within 0.02 eV.", "The transition across r²SCAN+U's least direct gap, at a point near k = (0, 0, 0.17), is forbidden or nearly so: its Kane energy 2|p|²/m is under 0.01 eV. No transition at that point up to 3.0 eV higher has a mean Kane energy of 1 eV.", "Direct absorption that is under 1 per μm, but can still matter in a thick piece, begins at the least direct gap of 1.74 eV.", "Some polarisation reaches 1 per μm at 2.58 eV, and at 2.89 eV all of them do, a spread of 0.31 eV. By axis, it is first reached at 2.58 eV along a, 2.89 eV along b and 2.60 eV along c.", "Up to 9 eV, the mean ε₂, smoothed, has peaks of 4.5 at 3.5 eV and 3.9 at 7.3 eV.", "Light of 589 nm lies above the direct gap, so the index there is the real part of a complex one, which we haven't tested and which can change fast with the wavelength. The mean index rises by 0.2812 from 656 to 486 nm, for an Abbe number of 5.1, which doesn't count, since the crystal absorbs at or near those wavelengths.", "Sunlight (AM1.5G) offers 21.6 mA/cm² above the band gap of 1.73 eV, of which a film 500 nm thick on a mirror, with no reflection at its front, absorbs 5.6. With only the radiative loss of a perfect absorber with that gap, a film's efficiency would be 7.2%. That is as uncertain as the absorption near the edge.", "The shift exceeds the gap that it corrects, so the strength of the absorption near the edge is uncertain. Where that absorption is strong, the index is uncertain too, even at long wavelengths. In a magnet one shift for all transitions is crude, and those within an ion's own shell, which colour many such crystals, are missing. The 4f electrons of Sm are held in the core, so every transition from or to them is missing, and the real crystal can absorb light below these onsets.", "The remaining notes are on the crystal's structure and ground state.", "The gap depends on the magnetic order: on the k-points of the final runs in r²SCAN+U, an order with opposed spins at +4.5 meV per Mn has a gap about 1.0 eV wider than the given order's."]}, "run_times": {"this_property": ["Our DFT code, HSE06 single point with band energies (20 atoms, 36 k-points, bands at 7 k-points, spin-polarised): 6.9 min on 16 vCPUs (AMD EPYC).", "Our DFT code, r²SCAN+U single point with independent-particle optics, 2 runs (20 atoms, 192 k-points, spin-polarised): 47 s (1 k-point for the optics, 63 empty bands) and 13 min (94 empty bands) on 16 vCPUs (AMD EPYC).", "Together these used 5.4 vCPU-hours."]}}